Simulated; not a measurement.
{"step": "Al(CH3CH(CH2)CH3)(acac)* → Al(acac)* + CH3CH(CH2)CH3*", "abbreviations": {"CH3CH(CH2)CH3": "isobutyl, C4H9", "acac": "acetylacetonate, C5H7O2"}, "face": "Ni₂Al₃(10-11)", "about": "Part of a network of reactions for the thermal atomic layer deposition of Ni2Al3 on itself. The slab was cut from the crystal at rev-vdW-DF2's lattice (a = 4.023, c = 4.895 Å), and is 8.5 Å thick, with its lowest 56% of atoms held and Al outermost. In rev-vdW-DF2 it had the lowest surface energy of 27 endings of 9 low-index faces that aren't polar, each in its smallest cell, at chemical potentials midway between those of the film's equilibria with its two neighbouring solids. In rev-vdW-DF2's tests of this slab with Cl, CO and an adatom, a finer k-mesh than the energies' moved an energy of adsorption by up to 0.01 eV (0.9%), a wider cell (where the site was the same) by 0.01 eV (0.9%), and more held layers by 0.04 eV (2.9%), where the percentages are of those energies' mean size.", "method": "Plane-wave PAW DFT in our DFT code. rev-vdW-DF2 made the structures and vibrations, from starts that learned potentials proposed, and r²SCAN+rVV10, optB88-vdW and RPBE are single points on those structures. optB88-vdW is close kin to rev-vdW-DF2, so their agreement shows little, and RPBE has no dispersion, so it binds large fragments too weakly. A star marks what is adsorbed. Each fragment is alone in its cell on a clean face, where a film that grows is crowded and rough. Energies are electronic, with no zero-point energy unless they say so. The slab is Al96Ni48, with its lowest 80 atoms held, in a cell of 1.93 nm² by 27.5 Å, with a dipole correction. Its k-mesh is 2×2 shifted for structures and 3×3 for energies, which are extrapolated from a Gaussian smearing of 0.2 eV. Each energy had a search for lower electronic states. rev-vdW-DF2's also tested for a magnet, and the other methods have spin only where it found one. Wavenumbers are with the slab held still, so by the reduced mass the stretch of a bond to one of its atoms is too low, by up to about half where that atom is much the lighter. Reactants and products are each at their lowest found, and apart, from runs that aren't among those timed here. Atoms count as bonded within 1.22 times the sum of their covalent radii plus 0.1 Å, and hollows of different stacking aren't told apart.", "search": "The learned potential PET-MAD began 18 scans and 40 guesses with the bonds half made, and refined the lowest, which it also tried at 24 other places. Another learned potential climbed from 32 copies of the lowest tops. DFT tried 2 of the lowest paths, and a lower one may exist. Moves between sites and conformers are taken to be faster than the step. One calculator jumped between all these structures, which is the likely cause of any warning on its trajectory's energy.", "known_errors": ["Against 15 barriers of small molecules on Ru, Rh, Ir and NiAl, derived from measurements (three are those of functionals that match molecular beams, one of them RPBE), the mean absolute error was 0.41 eV (46% of the mean size) in rev-vdW-DF2, 0.50 (55%) in r²SCAN+rVV10, 0.35 (39%) in optB88-vdW and 0.16 (18%) in RPBE. On average rev-vdW-DF2 put the 7 from the gas 0.56 eV (77%) too low, the 5 splittings on the surface 0.29 eV (31%) too low and the 3 recombinations 0.28 eV (22%) too high. In rev-vdW-DF2, 29 differences between them of over 0.2 eV (0.87 on average) were 58% off, and 86% had the right sign. So rev-vdW-DF2 missed our pass mark (0.2 eV and 25%, with differences under 50% off and 85% right in sign). RPBE met it. Trends between faces are barely tested. No measured case had a halogen, a precursor or a large ligand, or was on Mo or a silicide.", "In all 26 whole reactions that were checked against tabulated enthalpies (of metal halides, carbonyls and RuO₄), all four methods put the way from the gaseous precursor to the film too far uphill, by a mean 1.6 to 1.9 eV a molecule (47% to 57% of the mean size). Their spread doesn't show this error, and how it's shared among the steps is unknown.", "A random 162 steps were searched again on PET-MAD alone, about three times as hard and from another seed. In rev-vdW-DF2 its top was over 0.1 eV lower (about 14% of a typical barrier) in 24, and that much higher in 11. Only 10 of the lower ones were converged saddles that lead to the products, and those were at most 0.5 eV lower.", "As a test of the program alone, VASP made r²SCAN+rVV10 single points on the same structures for 1099 steps of smaller fragments without spin. Its barriers differed from our DFT code's by a mean 0.004 eV (0.6% of their mean size), and by at most 0.03."], "outcome": "The top is a saddle that was converged on DFT's forces, with a negative curvature along its mode. DFT relaxations from its two sides gave the structures before and after it. Those could stop at 0.05 eV/Å, so either may be a shelf and no true minimum.", "top_above_the_reactants_eV": {"r²SCAN+rVV10": 1.19, "optB88-vdW": 1.3, "RPBE": 1.2}, "reaction_energy_eV": {"rev-vdW-DF2": 0.31, "r²SCAN+rVV10": 0.5, "optB88-vdW": 0.36, "RPBE": 0.22, "range": "0.28 eV, 81% of their mean size (0.19 eV without RPBE)", "signs": "agree"}, "rates": {"about": "By transition-state theory, at kT/h over the highest in free energy of the top and the two sides, with no tunnelling, diffusion or count of equivalent paths. Where two fragments meet, a constant is per site, and is to be multiplied by both coverages. The adsorbate's atoms vibrate harmonically on a rigid slab, with imaginary modes and those under 50 cm⁻¹ raised to that, which understates the entropy of what is loosely bound.", "°C": [200, 300, 400], "forward": {"rev-vdW-DF2_zero_point_change_to_the_top_eV": 0.0, "rev-vdW-DF2_prefactor_over_the_top_at_300_°C_per_s": "9.0e+12", "log10_rate_constant_per_s": {"rev-vdW-DF2": [0.8, 2.9, 4.5], "r²SCAN+rVV10": [0.3, 2.5, 4.1], "optB88-vdW": [-0.9, 1.6, 3.3], "RPBE": [0.2, 2.5, 4.1], "range": [1.7, 1.3, 1.2], "range_without_RPBE": [1.7, 1.3, 1.2]}}, "backward": {"rev-vdW-DF2_zero_point_change_to_the_top_eV": 0.0, "rev-vdW-DF2_prefactor_over_the_top_at_300_°C_per_s": "1.1e+12", "log10_rate_constant_per_s": {"rev-vdW-DF2": [3.1, 4.7, 5.8], "r²SCAN+rVV10": [4.7, 6.0, 6.9], "optB88-vdW": [2.1, 3.8, 5.0], "RPBE": [1.7, 3.5, 4.8], "range": [3.0, 2.5, 2.1], "range_without_RPBE": [2.6, 2.2, 1.9]}}}, "in_rev-vdW-DF2": {"apart": {"Al(CH3CH(CH2)CH3)(acac)*": "C to 1 Al (×2); O to 1 Al (×2)", "Al(acac)*": "Al to 2 Al; O to 1 Al (×2); C to 1 Al", "CH3CH(CH2)CH3*": "C to 1 Al"}, "along_the_path": {"before": {"eV_against_the_top_on_the_structures_mesh": -0.96, "parting_Al1–C2_Å": 1.97, "bonded": "Al to 3 Al; O to 1 Al (×2); C to 1 Al"}, "top": {"eV_against_the_top_on_the_structures_mesh": 0.0, "parting_Al1–C2_Å": 2.31, "bonded": "Al to 4 Al; C to 1 Al (×2); O to 1 Al (×2)"}, "after": {"eV_against_the_top_on_the_structures_mesh": -0.47, "parting_Al1–C2_Å": 3.39, "bonded": "Al to 3 Al; C to 1 Al (×2); O to 1 Al (×2)"}}, "at_the_top": {"bonds_to_the_slab_Å": {"Al1–Al(s)": [2.71, 2.71, 2.75, 2.76], "C2–Al(s)": [2.22], "O20–Al(s)": [1.9], "C23–Al(s)": [2.18], "O28–Al(s)": [1.91]}, "own_bonds_Å": {"Al1–C2": 2.31, "C2–C5": 1.56, "C5–C7": 1.53, "C5–C11": 1.53, "C15–C19": 1.5, "Al1–O20": 1.99, "C19–O20": 1.39, "C19–C21": 1.37, "C21–C23": 1.47, "C23–C24": 1.52, "Al1–O28": 1.9, "C23–O28": 1.49}, "bader_charge_e": -2.32, "bader_charges_e": {"Al1": 1.13, "C2": -0.81, "C5": 0.08, "C7": 0.03, "C11": 0.02, "C15": 0.03, "C19": 0.35, "O20": -1.44, "C21": -0.1, "C23": -0.08, "C24": 0.03, "O28": -1.42}, "work_function_eV": {"clean": 3.88, "with_it": 3.47}, "largest_move_of_a_slab_atom_Å": 0.35, "wavenumbers_cm-1": "98i 33 61 82 97 106 129 138 158 181 194 206 227 240 245 254 274 280 285 288 322 369 373 392 399 441 466 480 496 564 581 677 736 789 821 854 895 922 924 938 985 991 1004 1009 1040 1044 1141 1143 1153 1175 1187 1277 1278 1312 1337 1345 1351 1356 1363 1404 1414 1422 1425 1429 1437 1443 1450 1559 2714 2792 2897 2907 2914 2923 2927 2951 2966 2977 2991 2993 2997 3003 3024 3055"}}, "notes": ["Whatever has over nine atoms other than H is in a wider cell than the rest. Each energy is taken against its own cell's clean slab."], "run_times": ["a search for a fragment's poses with the learned potential PET-MAD (172 atoms): 1,610 s on 16 vCPUs (Intel Xeon).", "a search for a step's saddles with the learned potential PET-MAD (172 atoms): 6,173 s on 16 vCPUs (Intel Xeon).", "rev-vdW-DF2 search for a saddle and its ends in our DFT code, with the learned potential PET-MAD choosing the steps, 2 runs (172 atoms): 1,531 to 1,884 s each on 16 vCPUs (AMD EPYC, Intel Xeon).", "rev-vdW-DF2 relaxation of a slab in our DFT code (144 atoms): 128 s on 16 vCPUs (Intel Xeon).", "rev-vdW-DF2 single point on a slab in our DFT code, with a search for lower electronic states, 2 runs (144 atoms): 99 to 707 s each on 16 vCPUs (AMD EPYC, Intel Xeon).", "r²SCAN+rVV10 single point on a slab in our DFT code, with a search for lower electronic states, 2 runs (144 to 172 atoms): 345 to 380 s each on 16 vCPUs (AMD EPYC, Intel Xeon).", "optB88-vdW single point on a slab in our DFT code, with a search for lower electronic states, 2 runs (144 to 172 atoms): 102 to 150 s each on 16 vCPUs (AMD EPYC).", "RPBE single point on a slab in our DFT code, with a search for lower electronic states, 2 runs (144 to 172 atoms): 76 to 91 s each on 16 vCPUs (AMD EPYC).", "searches for saddles and their ends with a learned potential, and not DFT (172 atoms): 38 s on one shared H100.", "a run of our DFT code that needed more memory (172 atoms): 292 s on 16 vCPUs (AMD EPYC).", "rev-vdW-DF2 single point on a slab in our DFT code, with a search for lower electronic states (172 atoms): 253 s on 32 vCPUs (AMD EPYC).", "rev-vdW-DF2 force constants of an adsorbate by finite differences in our DFT code, 5 runs (172 atoms): 1,222 to 3,472 s each on 16 vCPUs (AMD EPYC, Intel Xeon)."]}